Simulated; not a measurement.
{"formula": "NH6AsO4", "space_group": "I-42d", "property": "the elastic constants, and the bulk, shear and Young's moduli", "method": {"name": "small strains, starting from the crystal as relaxed in optB88-vdW", "program": "VASP 6.6.1", "run_in": "optB88-vdW", "as_run": ["VASP strained the relaxed crystal, in optB88-vdW."], "in_general": "The cell is strained slightly along each independent direction, its atoms are relaxed, and the elastic constants are read from the stresses, in the ground state's own method and magnetic order. The moduli are Hill's means for a dense polycrystal at 0 K. They say how a perfect crystal gives at first, and nothing of when it yields or breaks. Our DFT code, VASP or ABINIT gives the forces and stresses, and our own scripts fit the constants to them. Outside our DFT code they also relax the atoms, and they correct VASP's stress for its cutoff.", "caveats": ["In the real crystal, the H of each of the shortest hydrogen bonds lies in one of two places at random. Here it lies midway between them."]}, "notes": ["VASP strained the relaxed crystal, in optB88-vdW."], "caution": "Some of these results are doubtful; see the notes after them.", "structure": {"cell": {"a": 7.637, "c": 7.726}, "sites": [["N", "4a", 0, 0, 0], ["H", "8d", 0.3434, 0.25, 0.125], ["H", "16e", 0.0188, 0.6108, 0.3257], ["As", "4b", 0, 0, 0.5], ["O", "16e", 0.0912, 0.6619, 0.8743]], "relaxed_in": "optB88-vdW", "starting_structure": "a calculated one from the Materials Project"}, "values": {"bulk_modulus_in_GPa": null, "shear_modulus_in_GPa": null, "Young's_modulus_in_GPa": null}, "notes_on_the_results": {"notes": ["Stiffness: a strain of about 1% moves atoms by up to 0.24 Å, and that cell ends about 7 meV per atom below the relaxed crystal. So the crystal is unstable, or only a small barrier keeps it from a lower structure, and there are no reliable elastic constants. Atoms of the site H1 move furthest, one of them roughly along b, under the strain ε₃ = +1%, ε₆ = −1.5% (x along a and y in the plane of a and b).", "A linear fit to the stresses all the same gives, in GPa, C₁₁ = 84.0, C₁₂ = 25.0, C₁₃ = 22.8, C₃₃ = 30.2, C₄₄ = 9.5, C₆₆ = −6.2 (atoms relaxed under strains of about 1%, x along a and y in the plane of a and b). By those the crystal would be mechanically unstable. These numbers may be far off, and don't count as results.", "That fit includes the lower structure's stress, so its numbers aren't this crystal's."]}, "run_times": {"this_calculation": ["The learned potential PET-OMat, finite-difference Hessian to precondition DFT's relaxation, 4 runs (24 atoms): 10 to 17 s each on 4 vCPUs (Intel Xeon), summing to 57 s.", "VASP, optB88-vdW relaxation in a fixed cell for the elastic constants, 4 runs (24 atoms, 5×5×5 k-mesh): from 12 min (13 steps) to 16 min (14 steps) on 32 vCPUs, summing to 53 min.", "Together these used 29 vCPU-hours."]}}